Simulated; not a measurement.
{"formula": "NbFe4B2", "space_group": "Cmmm", "property": "orbital make-up of the electronic states", "method": {"name": "r²SCAN, with Löwdin's projections of the states", "program": "our DFT code", "known_error": "In our tests on 61 crystals, our DFT code and VASP agreed within 0.05 eV on a centre and 1 point on a share nine times in ten, but another choice of orbitals often changes a share by 10 to 60% of itself, and typically moves a centre by 0.1 eV, or by 0.3 for an early metal's d and 0.7 for a metal's p."}, "notes": ["Our DFT code projects the states on free atoms' orbitals, made orthogonal by Löwdin's method, and our own script averages over energy, so counts and shares are approximate.", "A shell's centre is the mean energy of the middle 80% of its filled states, over all its element's atoms, and its marks are the means around their 10% and 90% points. Its count includes its share of the bonds, so a formally empty shell has one too.", "Energies are from the Fermi level, and states are counted down to −12 eV, or −17 for Nb 4d and B 2p. A shell may have gaps between its marks, so its centre is a mean and needn't be a level. Weight in a distant band can pull a mark far out, and the centre too.", "Densities of states are of both spins, and are converged to about 5%, except beside narrow peaks and in dips. Those at the Fermi level are averaged over about 0.1 eV, so beside a steep edge they take in its tail.", "The rest of the states lies in shells that aren't named, such as most elements' outer s, or in no orbital, as between the atoms. Most metals' empty p shells aren't projected on, so their neighbours' counts and shares take in part of that weight.", "The remaining notes are on the crystal's structure and ground state.", "r²SCAN puts the magnetic metals Cr, Fe and Co too low in energy beside many of their compounds, so one that has been made can seem unstable, most of all where that element is among its competing phases.", "r²SCAN can give a metal moments that are too large, or that the real one lacks, and can choose the wrong order."], "structure": {"cell": {"a": 3.539, "b": 13.269, "c": 3.15}, "sites": [["Nb", "2a", 0, 0, 0], ["Fe", "4i", 0, 0.3255, 0], ["Fe", "4j", 0, 0.172, 0.5], ["B", "4j", 0, 0.435, 0.5]], "relaxed_in": "r²SCAN", "starting_structure": "a calculated one from the Alexandria database"}, "values": {"filled_shells": {"Nb 4d": {"electrons_per_atom": 4.1, "centre_eV": -3.31, "lower_mark_eV": -7.6, "upper_mark_eV": -0.7}, "Fe 3d": {"electrons_per_atom": 6.7, "centre_eV": -2.79, "lower_mark_eV": -5.0, "upper_mark_eV": -1.0}, "B 2p": {"electrons_per_atom": 2.7, "centre_eV": -4.38, "lower_mark_eV": -7.6, "upper_mark_eV": -1.6}}, "states_at_the_fermi_level_per_eV_per_atom": 0.36, "mean_states_per_eV_per_atom_in_ranges_from_the_fermi_level": {"−1.5 to 0 eV": 0.68, "−0.3 to 0 eV": 0.4, "0 to 0.3 eV": 0.37, "0 to 1.5 eV": 0.62}, "shares_at_the_fermi_level_percent": {"Fe 3d": 62, "Nb 4d": 19, "B 2p": 9, "the rest": 9}, "states_at_the_fermi_level_per_eV_per_atom_of_its_element": {"Nb 4d": 0.49, "Fe 3d": 0.39, "B 2p": 0.12}}, "ground_state": {"method": "r²SCAN", "program": "our DFT code", "energy_above_hull_meV_per_atom": 74, "magnetic_order": "ferromagnetic"}, "notes_on_the_results": {"notes": ["Within 1.5 eV of the Fermi level the density of states, per eV and atom and averaged over about 0.1 eV, is highest (1.09) at the lower end of that range. Within 1.5 eV of the Fermi level it is lowest (0.35) at +0.05 eV."]}, "run_times": {"this_property": ["Our DFT code, r²SCAN single point with density of states (7 atoms, 1,100 k-points, 7,581-point k-mesh for the density of states, spin-polarised): 49 s on 16 vCPUs (AMD EPYC)."]}}